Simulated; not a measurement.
{"formula": "YAuIn5", "space_group": "P4/mmm", "property": "relaxed structure and formation energy", "method": {"name": "r²SCAN", "program": "dft", "known_error": "On alloys and other crystals with few anions or none in our tests, it missed measured formation enthalpies by 0.05 eV per atom and volumes by 1.5% on average. Its competing phases and elements may have used any of our builds. Put on one zero, their energies agreed within 0.13 meV per atom in nine of ten, but about one magnetic run in fifty ended in another state."}, "notes": ["A learned potential took the relaxation's first steps, and DFT finished it. No distortion of lower symmetry was looked for, except any that an order of spins or orbitals brings, so the crystal may be unstable against one.", "The values with spin–orbit coupling rest on a further run, with no atom moved. All the others leave it out.", "The hull is built from a list of measured and predicted phases of these elements, in the same method. Most of those were relaxed by a learned potential and then loosely by DFT, which in a few left the potential's cell as it was.", "In our tests the cohesive energies of 22 transition metals missed by 0.4 eV per atom on average, and a compound carries its elements' errors in proportion.", "The states at the Fermi level are averaged over about 0.1 eV.", "A label such as In1 counts that element's sites, in the structure's order.", "The formation energy is relative to hcp Y (ferromagnetic in r²SCAN, unlike the real metal; the moments lower that metal by about 40 meV per Y atom), fcc Au and tetragonal In.", "Our list of phases has no other structure of this formula, so none was compared."], "structure": {"cell": {"a": 4.762, "c": 7.535}, "sites": [["Y", "1a", 0, 0, 0], ["Au", "1b", 0, 0, 0.5], ["In", "1c", 0.5, 0.5, 0], ["In", "4i", 0, 0.5, 0.2911]], "relaxed_in": "r²SCAN", "before_relaxation": {"source": "a calculated one from the Alexandria database", "space_group": "P4/mmm", "cell": {"a": 4.827, "c": 7.552}, "sites": [["Y", "1a", 0, 0, 0], ["Au", "1b", 0, 0, 0.5], ["In", "1c", 0.5, 0.5, 0], ["In", "4i", 0, 0.5, 0.2892]]}}, "values": {"formation_energy_eV_per_atom": -0.368, "energy_above_hull_meV_per_atom": 67, "cohesive_energy_eV_per_atom": 3.16, "band_gap_eV": 0.0, "states_at_fermi_level_per_eV_per_atom": 0.36, "unenhanced_sommerfeld_coefficient_mJ_per_K2_per_mol_of_atoms": 0.86, "density_g_per_cm3": 8.36, "volume_Å3_per_atom": 24.41, "magnetic_order": "none", "formation_energy_with_spin_orbit_eV_per_atom": -0.377, "band_gap_with_spin_orbit_eV": 0.0, "states_at_fermi_level_with_spin_orbit_per_eV_per_atom": 0.36, "dimensions_of_bonding": 3, "is_polar": false, "nearest_neighbours_Å": {"Au–In": 2.85, "In–In": 3.15, "Y–In": 3.24}, "neighbours": {"Y": "12 In (8 at 3.24 and 4 at 3.37 Å)", "Au": "8 In at 2.85 Å [cube]", "In1": "8 In at 3.24 Å and 4 Y at 3.37 Å [cuboctahedron]", "In2": "2 Au at 2.85 Å (113° apart), 7 In (1 at 3.15, 2 at 3.24 and 4 at 3.37 Å) and 2 Y at 3.24 Å"}, "shortest_distances_of_other_pairs_Å": {"Y–Au": 3.77}, "lowest_mixture_of_other_formulas": [{"formula": "YIn3", "space_group": "Pm-3m", "share_of_atoms": 0.571, "formation_energy_eV_per_atom": -0.528, "structure_is_from": "the Materials Project"}, {"formula": "AuIn2", "space_group": "Fm-3m", "share_of_atoms": 0.429, "formation_energy_eV_per_atom": -0.312, "structure_is_from": "the Materials Project"}], "energy_above_that_mixture_meV_per_atom": 67}, "notes_on_the_results": {"notes": ["No moments survive from a start with parallel spins."]}, "run_times": {"relaxation_and_ground_state": ["The learned potential PET-MAD, first guess at the structure, which DFT may not use (7 atoms): 16 s on 4 vCPUs (AMD EPYC).", "r²SCAN single point, 4 runs (7 atoms): from 5 s (192 k-points, light settings) to 12 s (512 k-points) on 4 vCPUs, summing to 34 s.", "r²SCAN relaxation (7 atoms, 216 k-points, 6 steps): 18 s on 4 vCPUs (AMD EPYC).", "r²SCAN relaxation (7 atoms, 512 k-points, 5 steps): 11 s on 16 vCPUs (AMD EPYC).", "r²SCAN single point with band energies (7 atoms, 256 k-points, bands at 144 k-points): 17 s on 4 vCPUs (Intel Xeon).", "r²SCAN single point with density of states (7 atoms, 108 k-points, 864-point k-mesh for the density of states): 10 s on 4 vCPUs (Intel Xeon).", "r²SCAN+SOC single point with density of states (7 atoms, 108 k-points, 864-point k-mesh for the density of states): 14 s on 16 vCPUs (AMD EPYC).", "Together these used 13 vCPU-minutes."]}}